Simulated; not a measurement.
{"formula": "TiCuZn6", "space_group": "P4/mmm", "property": "electric field gradients and quadrupole couplings", "method": {"name": "r²SCAN", "program": "dft", "known_error": "In our tests on 74 crystals, none a known magnet or with a U, 83 quadrupole couplings lay typically 10% from the measured ones, but small ones can be far off, and in four salts with nearly degenerate d orbitals Fe's Mössbauer splittings were mostly 1.6 to 3 times too large."}, "notes": ["The gradients are for atoms at rest. Vzz is the tensor's principal value of largest size. A coupling is the size of eQVzz/h, for the isotope's tabulated quadrupole moment Q (Stone, IAEA, INDC(NDS)-0833, 2021). A site's number counts its element's sites in the structure's order.", "The gradients are those of the magnetic state, whose order, uneven filling of the orbitals or slight distortion can give a site a gradient or an asymmetry that the structure's symmetry forbids. Where it makes a site's atoms differ, the largest is given. An NQR line leaves out the hyperfine field of that order, which would split it."], "caution": "Some of these results are doubtful; see the notes after them.", "structure": {"cell": {"a": 4.028, "c": 6.844}, "sites": [["Ti", "1a", 0, 0, 0], ["Cu", "1b", 0, 0, 0.5], ["Zn", "1c", 0.5, 0.5, 0], ["Zn", "1d", 0.5, 0.5, 0.5], ["Zn", "4i", 0, 0.5, 0.2627]], "relaxed_in": "r²SCAN", "starting_structure": "a calculated one from the Alexandria database"}, "values": {"sites": {"Ti": {"Vzz_1e21_V_per_m2": null}, "Cu": {"Vzz_1e21_V_per_m2": -0.94, "asymmetry": 0.0, "Vzz_axis": "along c", "isotope": "63Cu", "quadrupole_coupling_size_MHz": 5.02, "highest_NQR_line_MHz": 2.51}, "Zn1": {"Vzz_1e21_V_per_m2": 4.98, "asymmetry": 0.0, "isotope": "67Zn", "quadrupole_coupling_size_MHz": 14.7, "highest_NQR_line_MHz": 4.41}, "Zn2": {"Vzz_1e21_V_per_m2": 5.05, "asymmetry": 0.0, "isotope": "67Zn", "quadrupole_coupling_size_MHz": 14.9, "highest_NQR_line_MHz": 4.47}, "Zn3": {"Vzz_1e21_V_per_m2": -2.32, "asymmetry": 0.89, "isotope": "67Zn", "quadrupole_coupling_size_MHz": 6.84, "highest_NQR_line_MHz": 1.84}}}, "ground_state": {"method": "r²SCAN", "program": "dft", "energy_above_hull_meV_per_atom": 33, "magnetic_order": "ferromagnetic"}, "notes_on_the_results": {"notes": ["In 10²¹ V/m², Vzz comes out as +0.19 (asymmetry 0.00) at Ti. That isn't given as a value, since it changes much with the k-points.", "By Löwdin's projections, Cu's d orbitals hold 9.81 electrons, and dxy + dx²−y² − (dxz + dyz)/2 − dz² is +0.01, with z along the axis of Vzz. These counts move charge from anions to cations, so they compare only between sites with like neighbours, and to about 0.03 electron. A positive imbalance makes Vzz more positive, but uneven p orbitals, which aren't counted, often outweigh it.", "At Zn1, Zn2 and Zn3, a coarser mesh of k-points may change the gradient by up to a quarter, or by 0.04 × 10²¹ V/m² where it is small.", "Where the asymmetry is near 1, Vzz's sign and axis say little.", "The remaining notes are on the crystal's structure and ground state.", "DFT often gives a metal weak moments that the real one lacks, so this one's may not be real."]}, "run_times": {"this_property": ["r²SCAN single point with electric field gradients, 2 runs (8 atoms, spin-polarised): 38 s (1,690 k-points) and 84 s (3,584 k-points) on 16 vCPUs (AMD EPYC).", "r²SCAN single point (8 atoms, 720 k-points, spin-polarised): 77 s on 4 vCPUs (AMD EPYC).", "Together these used 38 vCPU-minutes."]}}